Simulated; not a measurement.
{"formula": "AgBiSe2", "space_group": "R-3m", "property": "Seebeck coefficient against doping and temperature", "of": {"carriers": "holes"}, "method": {"name": "Boltzmann equation at a constant relaxation time, on r²SCAN's bands with spin–orbit coupling", "program": "The DFT code and BoltzTraP2 26.3.1", "known_error": "In our tests on 18 doped crystals with gaps under 1 eV in r²SCAN, it missed 76 measured coefficients by 24 μV/K in the median, and nine in ten by under 100."}, "notes": ["BoltzTraP2 interpolated the bands from 648 k-points that symmetry leaves distinct, and misses further points near the edges by about 2 meV.", "Each mass is that of one parabolic band with as many holes and the same conductivity or Seebeck coefficient. Those are of the holes alone, and count the undoped crystal's own among them.", "The values without an axis are for grains of all orientations side by side.", "While one sign of carrier conducts, the coefficient depends on how the relaxation time changes with energy, and not on its length. The second set of values has scattering in proportion to the density of states, which in doped crystals missed measurements by more, nearly always falling short, and sometimes had the wrong sign.", "The highest power factor is sought among the dopings of 10¹⁷ to 10²¹ per cm³ that give the coefficient the carriers' own sign, and leave the Fermi level within 0.5 eV of the gap.", "Doping only moves the Fermi level in the static crystal's bands, which is crude at 10²¹ per cm³. Phonon drag and polarons are left out, and whether the crystal can be so doped or so heated isn't calculated.", "The remaining notes are on the crystal's structure and ground state.", "A measured crystal that otherwise matches it is reported with a distortion to a lower symmetry, which the calculated one lacks.", "r²SCAN puts Cu's and Ag's filled d levels too high, so such a compound's gap is typically 0.6 to 1.1 eV too narrow, and can close.", "With spin–orbit coupling a gap in r²SCAN is usually too narrow, so it needn't be nearer the real one than the gap without."], "caution": "Some of these results are doubtful; see the notes after them.", "structure": {"cell": {"a": 4.172, "c": 19.783}, "sites": [["Ag", "3a", 0, 0, 0], ["Bi", "3b", 0, 0, 0.5], ["Se", "6c", 0, 0, 0.2538]], "relaxed_in": "r²SCAN", "starting_structure": "a calculated one from the Materials Project"}, "values": {"net_doping_per_cm3": [1e+18, 1e+19, 1e+20, 1e+21], "seebeck_coefficient_microvolt_per_K": {"300 K": [522, 372, 196, 70], "600 K": [143, 302, 285, 117], "900 K": [123, 160, 284, 149]}, "seebeck_coefficient_with_scattering_by_density_of_states_microvolt_per_K": {"300 K": [236, 276, 119, 41], "600 K": [-146, -46, 194, 86], "900 K": [-83, -69, 104, 116]}, "seebeck_coefficient_by_axis_microvolt_per_K": {"a": {"300 K": [507, 370, 195, 72], "600 K": [78, 261, 285, 119], "900 K": [77, 116, 273, 150]}, "c": {"300 K": [556, 376, 199, 66], "600 K": [391, 416, 285, 113], "900 K": [295, 312, 312, 146]}}, "conductivity_over_relaxation_time_1e18_per_ohm_m_s": {"300 K": [0.11, 1.1, 10, 93], "600 K": [1.2, 1.6, 9.7, 89], "900 K": [4.9, 5.1, 10, 84]}, "conductivity_over_relaxation_time_by_axis_1e18_per_ohm_m_s": {"a": {"300 K": [0.12, 1.1, 11, 97], "600 K": [1.4, 1.7, 10, 93], "900 K": [5.8, 6.0, 11, 88]}, "c": {"300 K": [0.1, 0.97, 9.6, 86], "600 K": [0.75, 1.3, 9.0, 81], "900 K": [3.2, 3.5, 9.1, 76]}}, "undoped_seebeck_coefficient_microvolt_per_K": {"300 K": 111, "600 K": 117, "900 K": 119}, "undoped_seebeck_coefficient_with_scattering_by_density_of_states_microvolt_per_K": {"300 K": -310, "600 K": -152, "900 K": -84}, "undoped_seebeck_coefficient_by_axis_microvolt_per_K": {"a": {"300 K": 25, "600 K": 52, "900 K": 73}, "c": {"300 K": 454, "600 K": 382, "900 K": 293}}, "undoped_conductivity_over_relaxation_time_1e18_per_ohm_m_s": {"300 K": 0.041, "600 K": 1.2, "900 K": 4.9}, "undoped_conductivity_over_relaxation_time_by_axis_1e18_per_ohm_m_s": {"a": {"300 K": 0.049, "600 K": 1.5, "900 K": 5.8}, "c": {"300 K": 0.024, "600 K": 0.71, "900 K": 3.1}}, "undoped_carriers_of_each_sign_per_cm3": {"300 K": 2e+17, "600 K": 6.7e+18, "900 K": 3.1e+19}, "fermi_level_below_the_valence_band_top_eV": {"300 K": [-0.1, -0.04, 0.04, 0.17], "600 K": [-0.16, -0.13, -0.02, 0.16], "900 K": [-0.19, -0.17, -0.09, 0.13]}, "conductivity_mass_in_electron_masses": {"300 K": [0.27, 0.27, 0.27, 0.3], "600 K": [0.29, 0.29, 0.29, 0.32], "900 K": [0.31, 0.31, 0.31, 0.33]}, "seebeck_mass_in_electron_masses": {"300 K": [1.8, 1.8, 2.0, 2.4], "600 K": [2.1, 2.1, 2.1, 2.2], "900 K": [2.1, 2.1, 2.1, 2.0]}, "highest_power_factor_over_relaxation_time_1e10_W_per_m_K2_s": {"300 K": 49, "600 K": 130, "900 K": 190}, "doping_at_that_power_factor_per_cm3": {"300 K": 4e+20, "600 K": 7e+20, "900 K": 8e+20}, "seebeck_coefficient_at_that_power_factor_microvolt_per_K": {"300 K": 110, "600 K": 146, "900 K": 163}, "gap_of_these_bands_eV": 0.22}, "ground_state": {"method": "r²SCAN", "program": "dft", "energy_above_hull_meV_per_atom": 0, "magnetic_order": "none"}, "notes_on_the_results": {"notes": ["The undoped crystal's own electrons and holes change the coefficient by 10 μV/K or more up to 10¹⁸ per cm³ at 300 K, up to 10¹⁹ at 600 K and up to 10²⁰ at 900 K, and the second set's often at heavier doping and lower temperature too. Those values hang on the gap, and on giving electrons and holes the same relaxation time. r²SCAN usually makes a gap too narrow. HSE06 gives these bands a gap of 0.38 eV.", "The bands have a gap of 0.22 eV, against a gap of 0.49 eV without spin–orbit coupling.", "Within 0.3 eV of their top, the valence bands have maxima at a point near k = (0.21, 0.21, 0) (6 valleys) and at a point near k = (0.14, 0, 1.14) (6 valleys, 0.12 eV lower). Here k is in the reciprocal axes of the conventional cell. Valleys with a barrier of under 15 meV between them count as one.", "The undoped values hang on the gap, and the coefficient above all on the assumption that electrons and holes have the same relaxation time. At 300, 600 and 900 K the two sets disagree even in its sign, so the bands alone don't settle it.", "The remaining notes are on the crystal's structure and ground state.", "Learned potentials relaxed some other structures of this formula and put them higher, and DFT didn't calculate them, so one may still be lower."]}, "run_times": {"this_property": ["r²SCAN+SOC single point with band energies (4 atoms, 196 k-points, bands at 48 k-points): 16 s on 4 vCPUs (AMD EPYC).", "r²SCAN+SOC single point with band energies, 3 runs (4 atoms, 196 k-points): from 9 s (bands at 175 k-points) to 13 s (bands at 264 k-points) on 16 vCPUs (AMD EPYC), summing to 35 s.", "BoltzTraP2, band interpolation and Boltzmann transport (4 atoms, 3 bands, 648 irreducible k-points): 23 s on 4 vCPUs (AMD EPYC).", "BoltzTraP2, band interpolation and search for valleys (4 atoms, 3 bands, 648 irreducible k-points): 22 s on 4 vCPUs (AMD EPYC).", "Together these used 13 vCPU-minutes."]}}